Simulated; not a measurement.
{"formula": "Ba3CaTi2O8", "space_group": "P-3m1", "property": "large polarons", "method": {"name": "r²SCAN, by Fröhlich's model and Feynman's solution of it, from the band masses, the Born charges and the vibrations at Γ", "program": "dft", "known_error": "In our tests on six simple semiconductors and halides, the electrons' coupling lay within 20% of the value that follows from measurements in five (listed by Devreese, arXiv:cond-mat/0004497) and was half of it in CuCl (whose measured phonon we took from memory), and holes, edges of d or f bands and compounds of Pb, Bi or Po weren't tested."}, "notes": ["Masses are in electron masses, at the polar phonons' energy from each band edge, and α is the Fröhlich coupling. The model leaves out short-range forces, which can trap a carrier whatever its α.", "Here k is in the reciprocal vectors of the cell that is given.", "The remaining notes are on the crystal's structure and ground state.", "In a wide-gap oxide of Ti, V, Nb, Ta, Mo or W, the gap in r²SCAN is typically 0 to 15% below the measured edge of absorption, by our tests."], "caution": "Some of these results are doubtful; see the notes after them.", "values": {"electron_frohlich_coupling": null, "electron_polaron_binding_meV": null, "electron_polaron_mass_m_e": null, "hole_frohlich_coupling": null, "hole_polaron_binding_meV": null, "hole_polaron_mass_m_e": null, "mean_longitudinal_polar_phonon_meV": null}, "structure": {"cell": {"a": 5.973, "c": 7.56}, "sites": [["Ba", "1a", 0, 0, 0], ["Ba", "2d", "1/3", "2/3", 0.3462], ["Ca", "1b", 0, 0, 0.5], ["Ti", "2d", "1/3", "2/3", 0.79], ["O", "2d", "1/3", "2/3", 0.0252], ["O", "6i", 0.1717, 0.8283, 0.6937]], "relaxed_in": "r²SCAN", "starting_structure": "a calculated one from the Alexandria database"}, "ground_state": {"method": "r²SCAN", "program": "dft", "energy_above_hull_meV_per_atom": 9, "magnetic_order": "none"}, "notes_on_the_results": {"notes": ["A vibration at Γ is imaginary, at 79i cm⁻¹, so the crystal would distort. That vibration's kinetic energy is 71% O and 28% Ba.", "ε∞ is 3.68. What follows is for the undistorted crystal, and leaves out any vibration that stays imaginary with the long wave's own field. By the others, 1/ε∞ − 1/ε₀, as a mean over directions, is 0.227. The longitudinal polar modes that screen most lie between 18 and 106 meV. One mean stands for them only roughly. Of all this, only ε∞ counts as a value.", "Electrons, at Γ: the conductivity mass is 0.98, and α uses ⟨√m⟩² = 1.1, over 3 bands. Summed over the polar modes, α is 4.57, and with a mean phonon of 42 meV the length √(ħ/2mω) is 9.1 Å. The polaron is bound by 204 meV, and its mass is 3.4. The bands' mixing, which is left out, would make the polaron heavier. None of these numbers for the electrons counts as a value, since the crystal would distort.", "Holes, at M: the conductivity mass is 4.9, and α uses ⟨√m⟩² = 5.6. Summed over the polar modes, α is 10.24, and with a mean phonon of 42 meV the length √(ħ/2mω) is 4.0 Å. The polaron is bound by 590 meV, and its mass is 1500. With the band's anisotropy, the coupling is taken to add to the polaron's mass as α = 12.26 would in a round band. By direction and band, the masses run from about 2.6 to 13 or more, so one mass stands for them only roughly. The polaron's binding and mass are unsure, since so strongly coupled a carrier may well trap itself and hop, which a large polaron's model doesn't describe. None of these numbers for the holes counts as a value, since the crystal would distort, and since in r²SCAN another valley at a point near k = (0.03, 0.01, 0.02), or a flat stretch of the band, lies within 0.05 eV of their edge, and the model leaves that out."]}, "run_times": {"this_property": ["r²SCAN DFPT Γ-point phonons, permittivity and Born charges with their ground state (14 atoms, 36 k-points, further k-points of its own for the field's response): 25 s on 16 vCPUs (AMD EPYC).", "r²SCAN single point with band energies, 6 runs (14 atoms, 36 k-points): from 7 s (bands at 1 k-point) to 14 s (bands at 56 k-points) on 4 vCPUs (AMD EPYC), summing to 58 s.", "r²SCAN single point with band energies (14 atoms, 36 k-points, bands at 98 k-points): 7 s on 16 vCPUs (AMD EPYC).", "Together these used 12 vCPU-minutes."]}}